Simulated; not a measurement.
{"property": "core-level binding energies and their shifts (XPS)", "surface": "hydroxylated α-Al₂O₃(0001), with 5.1 terminal OH and 5.1 bridging OH per nm²", "species": "MeOH (methanol), adsorbed whole. Its O is bonded to 1 Al of the surface. It donates 1 hydrogen bond. Within the slab 1 O–H bond opened and 1 O–H bond formed.", "structure_from": "r²SCAN+rVV10 in our DFT code relaxed it, after a search with a learned potential. It's the lowest structure found in which the adsorbate stays whole, and its reactions, which may lead lower, weren't searched for. In that functional it lies at -1.14 eV from the clean slab and the free adsorbate.", "series": ["Core levels after adsorption of water and the alcohols, ROH, on hydroxylated α-Al₂O₃(0001), with 5.1 terminal OH and 5.1 bridging OH per nm², changing the group R", "Core levels after adsorption of MeOH on α-Al₂O₃(0001), changing how the surface is ended"], "slab": "The slab was cut from the bulk crystal, with 4 Al–O₃–Al layers, of which the lowest is held. Water was split on it, at places that were sought with the learned potential PET-MAD and ranked in r²SCAN+rVV10. Its back has the same ending, which is held too. Here its cell has 32 H, 99 O, 56 Al and C in all, on 1.37 nm², which makes 0.73 of the added species per nm².", "definition": "A binding energy is the energy that takes one electron out of that atom's core shell, with the other electrons relaxed and the nuclei held, as in the main line of an X-ray photoelectron spectrum (XPS). It counts from the clean face's vacuum level, with the substrate's own lines held where they are on the clean face, as spectra are aligned in practice. A measured spectrum counts from the sample's Fermi level, and so lies several eV lower, so it's the distances between the lines here, the substrate's included, that compare with one. A shift is this line less the other, so that a positive one is a higher binding energy. Its initial-state part is the change in the depth of the shell's Kohn–Sham level without a hole, and its final-state part is the rest, which is negative where the hole is better screened. Satellites, multiplets and vibrations are left out.", "method": "Plane-wave PAW DFT in VASP 6.6.1, in r²SCAN, HSE06 and PBEsol, all on that one structure, with a cutoff of 450 eV, real-space projectors, Gaussian smearing of 0.05 eV, the Γ point, and the Coulomb kernel cut off across the vacuum. The PAW files are H, O, Al_GW and C. Each energy is the difference of two self-consistent total energies, with and without the hole (ΔSCF). The hole is spherical and has no spin, and the rest of the core is frozen. The runs have no spin. The electron leaves the slab. Our own classical correction turns the thin slab, with a hole in every cell, into a thick solid with one hole. It treats the hole as a charge in a layered dielectric (after Komsa and Pasquarello, Phys. Rev. Lett. 110, 095505, 2013), whose permittivity is the slab's own answer to a field in r²SCAN. With a hole the bands' fillings are held, with few or no empty bands, so VASP's warnings of too few bands and of their order are expected. The energy is minimised until a step gains under 3 meV, or for at most 16 steps (twice, if those still gain over 30), in PBEsol from the ground state's orbitals, and then in each other functional from the last one's. That aims at the state which grows out of the ground state, though where the hole pulls an empty level down, electrons can drift into it. Charges are Bader's, from critic2, and count the hole's own. They're only a rough guide to a shift, since a hole makes its atom's basin swell, and the border between two atoms of one element moves easily. So a species' gain of Bader electrons overstates what the hole draws from the slab, most of all where its atom is bonded to the surface. A bond here is a distance within about 0.4 Å of the sum of two covalent radii.", "scale": "The calculation gives only differences, so each functional is made to match one measured line of each element, which no shift depends on: O 1s at 539.9 eV in H2O gas (as given by Ozaki et al., 2016); C 1s at 290.84 eV in CH4 gas (as given by Wang and Chong, 2025); Al 2p3/2 at 72.7 eV from the Fermi level in aluminium (as given by Preobrajenski et al., 2021), with HSE06 made to match r²SCAN on AlCl3 gas instead. ", "known_errors": "Our lab check was on OH, water and small molecules on oxides, half of them on TiO₂. r²SCAN missed 14 measured shifts between two lines of one element in one sample by 0.30 eV on average, or 11% of their mean size (HSE06 by 0.31 eV and PBEsol by 0.29 eV), and by 1.1 at most, and had the right sign in 14 of the 14 of 0.2 eV or more. It missed 4 distances between lines of unlike elements by 0.34 eV on average, or 0.16% (HSE06 by 0.26 eV and PBEsol by 0.53 eV), and by 0.5 at most. That met our own marks. The scale of Al is set in a metallic crystal, and carries over to other materials less well. On such scales r²SCAN's binding energies of gases were off from measurements by -0.1 to +0.1 eV for Sn, -1.2 to -0.3 eV for Ti, -1.1 to -0.3 eV for Cr, +0.3 to +0.4 eV for Fe and +0.2 to +0.9 eV for Co (at most 0.3%), and no other element was tested. A distance between such a line and another element's has that error too, and shifts between like compounds should be surer. On the molecules by which we chose the PAW files, r²SCAN's shifts differed on average from those of all-electron PySCF, whose whole core relaxes, by 0.03 eV for O (2%; 8 molecules; 0.05 eV in the final-state part alone), 0.05 eV for C (1%; 10 molecules; 0.03 eV in the final-state part alone) and 0.15 eV for Al (6%; 6 molecules; 0.09 eV in the final-state part alone). In tests on a few insulators and semiconductors, a line moved by 0.03 eV on average and 0.16 at most with the holes twice as far apart, at the same coverage (21 holes, in PBEsol); by 0.03 eV on average and 0.10 at most with a thicker slab (9 holes, in PBEsol); by 0.01 eV on average and 0.08 at most with a finer k-mesh (15 holes, in PBEsol); by 0.03 eV on average and 0.13 at most with a cutoff of 600 eV and exact projectors (9 holes, in r²SCAN). Between our thin slabs of one compound, the distance of the substrate's own lines from each other varies by up to about 0.4 eV (0.7 in SrTiO₃). No shift of a surface species from a free molecule was checked against measurements, and such a one also has the error of the face's vacuum level. The lines are for this coverage, and include the field of the species in the other cells. In three PBEsol tests outside metals, a quarter of the coverage moved a line by 0.14 to 0.37 eV, or 14 to 27% of the species' change to the vacuum level. A line also depends on its structure: bonds 0.02 Å shorter moved one molecule's Hf 4f by 0.22 eV.", "substrate": {"about": "Its own lines are of a hole on one atom near the clean slab's middle, which is only 6 Å under its outermost atoms, moved by their initial-state shifts to the mean of that element's atoms there.", "binding_energy_eV": {"Al 2p3/2": {"r²SCAN": 79.81, "HSE06": 79.76, "PBEsol": 79.46}, "O 1s": {"r²SCAN": 536.52, "HSE06": 536.49, "PBEsol": 536.51}}, "electronic_permittivity_in_the_slab's_middle_in_r²SCAN": 3.1, "change_of_the_vacuum_level_from_the_clean_face's_in_r²SCAN_eV": -0.87}, "lines": [{"line": "O 1s", "atom": "O1", "which_is": "O in MeOH, bonded to H and C, and to Al of the surface", "atoms_like_it_with_itself": 1, "bond_lengths_ang": {"H": [0.99], "C": [1.45], "surface Al": [1.97]}, "hydrogen_bonds": ["donated to O, 1.96 Å from the H"], "height_over_the_clean_face's_outermost_heavy_atom_ang": -0.2, "binding_energy_eV": {"r²SCAN": 540.14, "HSE06": 540.18, "PBEsol": 540.03}, "shifts": [{"from": "the substrate's own line", "eV": {"r²SCAN": 3.62, "HSE06": 3.69, "PBEsol": 3.52}, "initial-state_part_in_r²SCAN_eV": 2.78, "final-state_part_in_r²SCAN_eV": 0.84}, {"from": "free MeOH's O bonded to H and C", "eV": {"r²SCAN": 1.04, "HSE06": 1.08, "PBEsol": 0.85}, "initial-state_part_in_r²SCAN_eV": 2.73, "final-state_part_in_r²SCAN_eV": -1.69}], "in_r²SCAN": {"bader_charge_without_and_with_the_hole_e": [-1.29, -0.81], "species'_gain_of_bader_electrons_with_the_hole": 0.17, "correction_for_the_hole's_images_already_included_eV": 2.59}}, {"line": "C 1s", "atom": "C2", "which_is": "C in MeOH, bonded to 3 H and O", "atoms_like_it_with_itself": 1, "bond_lengths_ang": {"H": [1.09, 1.09, 1.09], "O": [1.45]}, "height_over_the_clean_face's_outermost_heavy_atom_ang": 1.1, "binding_energy_eV": {"r²SCAN": 293.03, "HSE06": 293.12, "PBEsol": 292.84}, "shifts": [{"from": "free MeOH's C bonded to 3 H and O", "eV": {"r²SCAN": 0.53, "HSE06": 0.6, "PBEsol": 0.36}, "initial-state_part_in_r²SCAN_eV": 1.7, "final-state_part_in_r²SCAN_eV": -1.17}], "in_r²SCAN": {"bader_charge_without_and_with_the_hole_e": [0.39, -0.6], "species'_gain_of_bader_electrons_with_the_hole": 0.13, "correction_for_the_hole's_images_already_included_eV": 2.73}}, {"line": "Al 2p3/2", "atom": "Al3", "which_is": "surface Al bonded to 4 O, and to O of the species", "atoms_like_it_with_itself": 1, "bond_lengths_ang": {"O": [1.73, 1.76, 1.92, 1.93], "species O": [1.97]}, "height_over_the_clean_face's_outermost_heavy_atom_ang": -1.6, "binding_energy_eV": {"r²SCAN": 80.52, "HSE06": 80.53, "PBEsol": 80.2}, "shifts": [{"from": "the substrate's own line", "eV": {"r²SCAN": 0.72, "HSE06": 0.77, "PBEsol": 0.74}, "initial-state_part_in_r²SCAN_eV": 0.35, "final-state_part_in_r²SCAN_eV": 0.37}], "in_r²SCAN": {"bader_charge_without_and_with_the_hole_e": [2.5, 2.97], "correction_for_the_hole's_images_already_included_eV": 2.41}}, {"line": "O 1s", "atom": "O4", "which_is": "surface O bonded to 3 Al", "atoms_like_it_with_itself": 1, "bond_lengths_ang": {"Al": [1.77, 1.83, 1.9]}, "hydrogen_bonds": ["accepted from O, 1.58 Å from the H"], "height_over_the_clean_face's_outermost_heavy_atom_ang": -2.4, "binding_energy_eV": {"r²SCAN": 536.41, "HSE06": 536.38, "PBEsol": 536.44}, "shifts": [{"from": "the substrate's own line", "eV": {"r²SCAN": -0.11, "HSE06": -0.11, "PBEsol": -0.07}, "initial-state_part_in_r²SCAN_eV": -0.29, "final-state_part_in_r²SCAN_eV": 0.18}], "in_r²SCAN": {"bader_charge_without_and_with_the_hole_e": [-1.63, -0.94], "correction_for_the_hole's_images_already_included_eV": 2.36}}, {"line": "O 1s", "atom": "O5", "which_is": "surface O bonded to 2 H and Al", "atoms_like_it_with_itself": 1, "bond_lengths_ang": {"H": [0.97, 1.03], "Al": [1.92]}, "hydrogen_bonds": ["donated to O, 1.58 Å from the H"], "height_over_the_clean_face's_outermost_heavy_atom_ang": -0.3, "binding_energy_eV": {"r²SCAN": 539.77, "HSE06": 539.79, "PBEsol": 539.57}, "shifts": [{"from": "the substrate's own line", "eV": {"r²SCAN": 3.25, "HSE06": 3.3, "PBEsol": 3.06}, "initial-state_part_in_r²SCAN_eV": 2.12, "final-state_part_in_r²SCAN_eV": 1.13}], "in_r²SCAN": {"bader_charge_without_and_with_the_hole_e": [-1.38, -0.86], "correction_for_the_hole's_images_already_included_eV": 2.52}}], "agreement_of_the_functionals": {"shifts_whose_sign_they_agree_on": 5, "shifts_whose_sign_they_disagree_on": 0, "other_shifts_within_0.1_eV_of_zero_in_one_or_more": 1, "their_mean_span": "0.16 eV, or 11% of the shifts' mean size"}, "clean_face's_top_atoms'_binding_energies_in_r²SCAN_eV": ["O bonded to H and Al, 0.0 Å deep: 537.04", "Al bonded to 4 O, 1.7 Å deep: 79.44", "O bonded to H and 3 Al, 2.2 Å deep: 539.09", "Al bonded to 6 O, 3.3 Å deep: 79.55", "O bonded to 3 Al, 2.4 Å deep: 536.26"], "structure": {"about": "In Å, with z along the outward normal. The atoms with lines are numbered, and the rest of the species and the slab's nearest atoms follow.", "cell_ang": [[12.576, 0.0, 0.0], [-6.288, 10.891, 0.0], [0.0, 0.0, 24.0]], "atoms": ["O1 0.00 0.00 0.00", "C2 0.70 -0.06 1.27", "Al3 0.14 1.37 -1.41", "O4 2.23 3.35 -2.16", "O5 1.01 2.47 -0.10", "H 0.41 -0.98 1.76", "H 1.78 -0.04 1.11", "H 0.37 0.80 1.85", "H 0.17 -0.84 -0.49", "H 1.72 2.13 0.46", "H 1.51 3.05 -0.79", "O 1.51 0.68 -2.22", "O -0.37 2.86 -2.20", "Al 3.53 4.39 -1.57", "Al 2.62 1.81 -3.06", "Al 0.79 3.88 -3.30", "O -1.32 0.30 -2.09", "O 0.55 -1.73 -2.20", "H -1.93 0.18 -1.34", "O 0.90 -3.00 0.16", "O 1.21 2.32 -4.34", "O 0.57 5.39 -2.18", "H 2.64 -1.47 -1.27", "O 4.27 -0.13 0.18", "O 3.68 2.79 -4.35", "O 1.95 5.04 -4.35", "Al 0.91 -3.31 -1.53", "O 4.18 1.36 -2.24", "O 3.28 6.02 -2.22", "O 5.05 3.81 -2.23", "O 3.53 4.41 0.16", "Al -0.98 -1.33 -3.09", "H 1.31 -3.59 0.79"]}, "run_times": ["the ground state of a slab in VASP, in PBEsol and then r²SCAN and then HSE06, with its answer to a field (188 atoms): 1,853 s on 16 vCPUs (AMD EPYC).", "a core hole of a slab in VASP, in PBEsol and then r²SCAN and then HSE06, 5 runs (188 atoms): 1,473 to 1,695 s each on 16 vCPUs (AMD EPYC, Intel Xeon)."]}